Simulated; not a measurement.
{"series": "surface segregation, as the top layers change (dopant: S; crystal: Si; face: (001)-2×1; cover: none)", "what_changes": "the top layers", "about": "These values are gathered from the members' own records, and the series may have further members that aren't given here. A pair of members is compared in the methods that have both. The methods disagree on it if two put it in opposite orders, each by more than any stated margin, and it's otherwise too close to tell if one is within that margin. Signs are counted likewise. A percentage is null where the mean size is within the margin. Agreement between methods doesn't show that they're right.", "quantities": [{"quantity": "the segregation energy from a deep layer to the lowest site in the outermost layer of the atoms that it replaces, with any cover left in place, in eV", "methods_and_checks": ["Plane-wave PAW DFT on slabs in the DFT code, with no zero-point terms. The structures were relaxed with r²SCAN+rVV10, and any other method is a single point on those. This sort of step missed our check against measurements. Against 6 measured segregation enthalpies on Si(001) and Ge(001), r²SCAN+rVV10 was off by 0.29 eV on average (53% of their mean size), and too low in 4. On the same structures the error was 0.30 eV (53%) in HSE06-D3(BJ), 0.26 eV (47%) in rev-vdW-DF2, 0.28 eV (51%) in RPBE. Of 9 differences over 0.3 eV between those cases, r²SCAN+rVV10 had the right sign in 8, and was off by 0.39 eV (72%) on average. The references are all one laboratory's, from growth that may not have reached equilibrium, and no compound was checked. RPBE has no dispersion term, so can put a state that dispersion binds, as it does a large adsorbed molecule, far too high. The methods' agreement is therefore also counted without it. "], "members": [{"member": "the crystal's own", "note": "Its own record lists a doubt. On a finer k-mesh, r²SCAN+rVV10 gives -3.02 eV. Its deep reference's carrier lies at the surface, so the value depends on that depth. The program warned of one of its states in HSE06-D3(BJ).", "r²SCAN+rVV10": -3.1, "HSE06-D3(BJ)": -3.28, "rev-vdW-DF2": -2.89, "RPBE": -2.94}, {"member": "with its top layer of As, where the dopant replaces only Si, whose outermost layer is the buried second one", "note": "Its own record lists a doubt. On a finer k-mesh, r²SCAN+rVV10 gives -0.47 eV.", "r²SCAN+rVV10": -0.5, "HSE06-D3(BJ)": -0.6, "rev-vdW-DF2": -0.29, "RPBE": -0.41}, {"member": "with its top layer of Ge, where the dopant replaces only Si, whose outermost layer is the buried second one", "note": "Its own record lists a doubt. The program warned of one of its states in HSE06-D3(BJ).", "r²SCAN+rVV10": -1.68, "HSE06-D3(BJ)": -1.9, "rev-vdW-DF2": -1.49, "RPBE": -1.52}, {"member": "with its top layer of P, where the dopant replaces only Si, whose outermost layer is the buried second one", "note": "Its own record lists a doubt.", "r²SCAN+rVV10": -0.71, "HSE06-D3(BJ)": -0.81, "rev-vdW-DF2": -0.46, "RPBE": -0.57}, {"member": "with its top layer of Sb, where the dopant replaces only Si, whose outermost layer is the buried second one", "note": "Its own record lists a doubt.", "r²SCAN+rVV10": -0.78, "HSE06-D3(BJ)": -0.82, "rev-vdW-DF2": -0.7, "RPBE": -0.82}, {"member": "with its top two layers of Ge, where the dopant replaces only Si, whose outermost layer is the buried third one", "note": "Its own record lists a doubt. The program warned of one of its states in HSE06-D3(BJ).", "r²SCAN+rVV10": -1.39, "HSE06-D3(BJ)": -1.51, "rev-vdW-DF2": -1.36, "RPBE": -1.4}], "agreement": {"margin": 0.03, "all methods but RPBE": {"on_each_member's_sign": {"agree": 6, "disagree": 0}, "on_each_pair's_order": {"agree": 14, "disagree": 0, "too_close_to_tell": 1}}, "all methods": {"on_each_member's_sign": {"agree": 6, "disagree": 0}, "on_each_pair's_order": {"agree": 14, "disagree": 0, "too_close_to_tell": 1}}, "HSE06-D3(BJ) against r²SCAN+rVV10": {"on_each_member's_sign": {"agree": 6, "disagree": 0}, "on_each_pair's_order": {"agree": 14, "disagree": 0, "too_close_to_tell": 1}, "mean_difference": -0.127, "mean_absolute_difference_as_percent_of_the_mean_size": 9.3, "mean_absolute_difference_in_changes_between_members_as_percent_of_their_mean_size": 7.0}, "rev-vdW-DF2 against r²SCAN+rVV10": {"on_each_member's_sign": {"agree": 6, "disagree": 0}, "on_each_pair's_order": {"agree": 15, "disagree": 0}, "mean_difference": 0.162, "mean_absolute_difference_as_percent_of_the_mean_size": 11.9, "mean_absolute_difference_in_changes_between_members_as_percent_of_their_mean_size": 9.1}, "RPBE against r²SCAN+rVV10": {"on_each_member's_sign": {"agree": 6, "disagree": 0}, "on_each_pair's_order": {"agree": 15, "disagree": 0}, "mean_difference": 0.0833, "mean_absolute_difference_as_percent_of_the_mean_size": 7.4, "mean_absolute_difference_in_changes_between_members_as_percent_of_their_mean_size": 9.4}}}, {"quantity": "the segregation energy from a deep layer to the lowest site in the second outermost layer of the atoms that it replaces, with any cover left in place, in eV", "methods_and_checks": ["Plane-wave PAW DFT on slabs in the DFT code, with no zero-point terms. The structures were relaxed with r²SCAN+rVV10, and any other method is a single point on those. This sort of step missed our check against measurements. Against 6 measured segregation enthalpies on Si(001) and Ge(001), r²SCAN+rVV10 was off by 0.29 eV on average (53% of their mean size), and too low in 4. On the same structures the error was 0.30 eV (53%) in HSE06-D3(BJ), 0.26 eV (47%) in rev-vdW-DF2, 0.28 eV (51%) in RPBE. Of 9 differences over 0.3 eV between those cases, r²SCAN+rVV10 had the right sign in 8, and was off by 0.39 eV (72%) on average. The references are all one laboratory's, from growth that may not have reached equilibrium, and no compound was checked. RPBE has no dispersion term, so can put a state that dispersion binds, as it does a large adsorbed molecule, far too high. The methods' agreement is therefore also counted without it. "], "members": [{"member": "the crystal's own", "note": "Its own record lists a doubt. On a finer k-mesh, r²SCAN+rVV10 gives -1.13 eV. Its deep reference's carrier lies at the surface, so the value depends on that depth. The program warned of one of its states in HSE06-D3(BJ).", "r²SCAN+rVV10": -1.21, "HSE06-D3(BJ)": -1.37, "rev-vdW-DF2": -1.04, "RPBE": -1.04}, {"member": "with its top layer of As, where the dopant replaces only Si, whose outermost layer is the buried second one", "note": "Its own record lists a doubt. On a finer k-mesh, r²SCAN+rVV10 gives -0.17 eV.", "r²SCAN+rVV10": -0.19, "HSE06-D3(BJ)": -0.3, "rev-vdW-DF2": -0.15, "RPBE": -0.18}, {"member": "with its top layer of Ge, where the dopant replaces only Si, whose outermost layer is the buried second one", "note": "Its own record lists a doubt. The program warned of one of its states in HSE06-D3(BJ).", "r²SCAN+rVV10": -1.19, "HSE06-D3(BJ)": -1.32, "rev-vdW-DF2": -0.92, "RPBE": -0.95}, {"member": "with its top layer of P, where the dopant replaces only Si, whose outermost layer is the buried second one", "note": "Its own record lists a doubt. The program warned of one of its states in HSE06-D3(BJ).", "r²SCAN+rVV10": -0.26, "HSE06-D3(BJ)": -0.4, "rev-vdW-DF2": -0.12, "RPBE": -0.02}, {"member": "with its top layer of Sb, where the dopant replaces only Si, whose outermost layer is the buried second one", "note": "Its own record lists a doubt.", "r²SCAN+rVV10": -0.24, "HSE06-D3(BJ)": -0.38, "rev-vdW-DF2": -0.18, "RPBE": -0.25}, {"member": "with its top two layers of Ge, where the dopant replaces only Si, whose outermost layer is the buried third one", "note": "Its own record lists a doubt. The program warned of one of its states in HSE06-D3(BJ).", "r²SCAN+rVV10": -1.44, "HSE06-D3(BJ)": -1.43, "rev-vdW-DF2": -1.27, "RPBE": -1.33}], "agreement": {"margin": 0.03, "all methods but RPBE": {"on_each_member's_sign": {"agree": 6, "disagree": 0}, "on_each_pair's_order": {"agree": 11, "disagree": 0, "too_close_to_tell": 4}}, "all methods": {"on_each_member's_sign": {"agree": 5, "disagree": 0, "too_close_to_tell": 1}, "on_each_pair's_order": {"agree": 11, "disagree": 1, "too_close_to_tell": 3}}, "HSE06-D3(BJ) against r²SCAN+rVV10": {"on_each_member's_sign": {"agree": 6, "disagree": 0}, "on_each_pair's_order": {"agree": 13, "disagree": 0, "too_close_to_tell": 2}, "mean_difference": -0.112, "mean_absolute_difference_as_percent_of_the_mean_size": 15.2, "mean_absolute_difference_in_changes_between_members_as_percent_of_their_mean_size": 9.4}, "rev-vdW-DF2 against r²SCAN+rVV10": {"on_each_member's_sign": {"agree": 6, "disagree": 0}, "on_each_pair's_order": {"agree": 11, "disagree": 0, "too_close_to_tell": 4}, "mean_difference": 0.142, "mean_absolute_difference_as_percent_of_the_mean_size": 18.8, "mean_absolute_difference_in_changes_between_members_as_percent_of_their_mean_size": 15.0}, "RPBE against r²SCAN+rVV10": {"on_each_member's_sign": {"agree": 5, "disagree": 0, "too_close_to_tell": 1}, "on_each_pair's_order": {"agree": 12, "disagree": 1, "too_close_to_tell": 2}, "mean_difference": 0.127, "mean_absolute_difference_as_percent_of_the_mean_size": 17.2, "mean_absolute_difference_in_changes_between_members_as_percent_of_their_mean_size": 19.8}}}]}